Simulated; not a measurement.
{"formula": "(ClF2)(AsF6)", "space_group": "C2/c", "property": "refractive index and optical absorption", "method": {"name": "r²SCAN+rVV10 by independent particles, moved to HSE06's gap, without excitons, local fields, phonons or spin–orbit coupling", "program": "dft", "known_error": "In our tests on three crystals of molecules or rare-gas atoms the refractive index was 6 to 9% too high, partly because their relaxed cells are denser than the measured ones."}, "notes": ["The onsets rest on HSE06's gap, which is too narrow in such crystals, and leave out excitons, which lower a real edge and so take back much of that error, or reverse it. In our two tests, that gap lay 0.3 and 0.4 eV above the measured edge of absorption.", "The remaining notes are on the crystal's structure and ground state.", "In a crystal of molecules, the gap in r²SCAN+rVV10 was typically 35 to 45% narrower than by G₀W₀ in our tests."], "values": {"refractive_index_at_long_wavelengths": 1.5, "electronic_permittivity": 2.26, "refractive_index_at_589_nm": 1.52, "refractive_index_at_589_nm_by_polarisation": {"at 51° from a": 1.4, "along b": 1.54, "at 28° from c": 1.6}, "birefringence_at_long_wavelengths": 0.195, "birefringence_at_589_nm": 0.208, "abbe_number": 52, "onset_of_direct_absorption_at_1_per_μm_eV": 5.87, "onset_above_band_gap_eV": 0.16, "onset_of_direct_absorption_at_10_per_μm_eV": 6.44, "direct_absorption_at_589_nm_per_μm": 0, "efficiency_of_an_ideal_solar_cell_0.5_μm_thick_by_direct_absorption_percent": 0.0}, "structure": {"cell": {"a": 8.063, "b": 7.701, "c": 9.719, "beta": 113.72}, "sites": [["As", "4a", 0, 0, 0], ["Cl", "4e", 0, 0.3474, 0.25], ["F", "8f", 0.0783, 0.1616, 0.6325], ["F", "8f", 0.071, 0.4858, 0.1658], ["F", "8f", 0.1178, 0.1573, 0.1398], ["F", "8f", 0.19, 0.025, 0.4618]], "relaxed_in": "r²SCAN+rVV10", "starting_structure": "a calculated one from the Materials Project"}, "ground_state": {"method": "r²SCAN+rVV10", "program": "dft", "energy_above_hull_meV_per_atom": 0, "magnetic_order": "none"}, "notes_on_the_results": {"notes": ["Every transition is moved up by 1.64 eV, which makes the least direct gap 5.77 eV, as in HSE06. The band gap in HSE06 is 5.71 eV, and without phonons nothing is absorbed between the two.", "The transition across r²SCAN+rVV10's least direct gap, at Γ, is forbidden or nearly so: its Kane energy 2|p|²/m is under 0.01 eV. No transition at that point up to 3.0 eV higher has a mean Kane energy of 1 eV.", "Some polarisation reaches 1 per μm at 5.85 eV, and each has done so by 6.01 eV. But they don't all reach it at once until 6.37 eV.", "Up to 13 eV, the mean ε₂, smoothed by 0.1 eV, has 6 peaks, of which the lowest in energy and the most prominent are 1.6 at 6.6 eV, 2.0 at 7.5 eV, 1.9 at 8.2 eV and 2.5 at 9.8 eV."]}, "run_times": {"this_property": ["HSE06 single point with band energies (20 atoms, 30 k-points, bands at 7 k-points): 22 s on 16 vCPUs (AMD EPYC).", "r²SCAN+rVV10 single point with independent-particle optics (20 atoms, 60 k-points, 138 bands, k·p interpolation between the k-points): 65 s on 4 vCPUs (AMD EPYC).", "r²SCAN+rVV10 single point with independent-particle optics (20 atoms, 60 k-points, 1 k-point for the optics, 35 empty bands): 33 s on 4 vCPUs (AMD EPYC).", "Together these used 12 vCPU-minutes."]}}